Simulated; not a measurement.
{"formula": "BaSn(SO4)2", "space_group": "P-3", "property": "dielectric response", "method": {"name": "r²SCAN perturbation theory, at 0 K", "program": "dft", "known_error": "In our tests against measurements, in r²SCAN, electronic permittivities of main-group and closed-shell compounds were typically 4% too high (65 crystals)."}, "notes": ["The indices and the reflectance, at normal incidence, hold well below the gap and above the vibrations, and the polarisability is by Clausius and Mossotti's relation. A single permittivity is a mean over directions, and the single index and the reflectance follow from the mean electronic permittivity. The principal indices are listed lowest first, and the birefringence is their spread.", "Tensors have x along a and y in the plane of a and b, and a Born tensor is that of the atom at its site's listed position, with a row for each direction of the field. An element's sites are numbered in the structure's order.", "The listed frequencies are harmonic, at Γ and transverse, with each degenerate set given once, and a negative one is imaginary. Stability away from Γ wasn't calculated.", "The values leave out spin–orbit coupling.", "The remaining notes are on the crystal's structure and ground state.", "The gap in r²SCAN is typically 20 to 30% too narrow, by our tests."], "caution": "Some of these results are doubtful; see the notes after them.", "structure": {"cell": {"a": 5.154, "c": 8.264}, "sites": [["Ba", "1a", 0, 0, 0], ["Sn", "1b", 0, 0, 0.5], ["S", "2d", "1/3", "2/3", 0.2274], ["O", "2d", "1/3", "2/3", 0.0482], ["O", "6g", 0.0926, 0.3704, 0.2849]], "relaxed_in": "r²SCAN", "starting_structure": "a calculated one from the Alexandria database"}, "values": {"static_permittivity": null, "electronic_permittivity": 2.98, "ionic_permittivity": null, "refractive_index": 1.73, "principal_refractive_indices": [1.718, 1.718, 1.746], "birefringence": 0.029, "reflectance_below_the_gap": 0.071, "electronic_polarisability_Å3_per_formula_unit": 18.1, "static_permittivity_tensor": null, "electronic_permittivity_tensor": [[2.95, 0, 0], [0, 2.95, 0], [0, 0, 3.05]], "born_charges_e": [{"site": "Ba", "mean": 2.74, "tensor": [[2.64, 0.06, 0], [-0.06, 2.64, 0], [0, 0, 2.95]]}, {"site": "Sn", "mean": 3.49, "tensor": [[2.96, 0.27, 0], [-0.27, 2.96, 0], [0, 0, 4.54]]}, {"site": "S", "mean": 4.05, "tensor": [[4.43, -0.73, 0], [0.73, 4.43, 0], [0, 0, 3.29]]}, {"site": "O1", "mean": -1.74, "tensor": [[-1.41, 0.18, 0], [-0.18, -1.41, 0], [0, 0, -2.38]]}, {"site": "O2", "mean": -1.81, "tensor": [[-0.94, -0.11, 0.08], [-0.36, -2.94, 0.97], [0.04, 0.75, -1.55]]}], "infrared_active_frequencies_cm-1": [-18, 69, 92, 109, 114, 168, 429, 592, 602, 973, 1042, 1096], "permittivity_that_each_adds": null, "other_optical_frequencies_cm-1": [88, 120, 170, 204, 440, 605, 607, 980, 1073, 1165], "highest_polar_longitudinal_frequency_cm-1": 1170}, "ground_state": {"method": "r²SCAN", "program": "dft", "energy_above_hull_meV_per_atom": 91, "magnetic_order": "none"}, "notes_on_the_results": {"notes": ["The static permittivity is too unsure to count as a result. A polar vibration, at 18i cm⁻¹, is too near zero to tell whether the crystal would distort, since for such a vibration a real frequency under 31 cm⁻¹ can't be told from an imaginary one. From the electrons and the real vibrations alone, the static permittivity would be 12.3 in the plane of a and b and 20.3 along c, with a mean of 15.0. That leaves out a polar vibration that came out imaginary or at zero, so a real crystal's value may be far higher for a field along that vibration's dipole.", "The lowest optical vibration's kinetic energy is 90% O, and the highest one's 55% O and 45% S.", "By site, the lowest vibration's kinetic energy is 55% O2 and 35% O1.", "The structure's symmetry forbids piezoelectricity."]}, "run_times": {"this_property": ["r²SCAN DFPT Γ-point phonons, permittivity and Born charges with their ground state (12 atoms, 48 k-points, further k-points of its own for the field's response): 27 s on 16 vCPUs (Intel Xeon)."]}}